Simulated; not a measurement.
{"formula": "PaSbH2", "space_group": "R-3m", "property": "effective masses", "method": {"name": "r²SCAN without spin–orbit coupling or phonons, as the bare bands' conductivity masses, averaged over each edge's carriers at 300 K", "program": "The DFT code and BoltzTraP2 26.3.1", "known_error": "We have no test on f bands, whose masses depend strongly on the functional."}, "notes": ["A carrier's mass is the harmonic mean over directions.", "The distance to the next band is the least at one k-point, among the states within 0.1 eV of the edge.", "Spin–orbit coupling splits a degenerate valence top, and can make the holes' density-of-states mass lighter.", "In reality an actinide's 5f bands are much changed by spin–orbit coupling and by correlation, which are left out, so the figures for any edge that is made of them are only a rough guide.", "Coordinates of k are in the reciprocal axes of the conventional cell.", "The remaining notes are on the crystal's structure and ground state.", "Few compounds of Pa have been made, so a missing competing phase is likelier than usual."], "caution": "Some of these results are doubtful; see the notes after them.", "values": {"electron_mass_mₑ": 1.8, "electron_masses_by_direction_mₑ": {"in the ab plane": 1.3, "along c": 12}, "electron_density_of_states_mass_mₑ": 5.7, "effective_density_of_conduction_states_at_300_K_per_cm3": 3.4e+20, "conduction_bottom_at": "near k = (0.32, 0.32, 0)", "distance_to_the_next_conduction_band_eV": 0.58, "hole_mass_mₑ": 1.5, "hole_masses_by_direction_mₑ": {"in the ab plane": 1.5, "along c": 1.5}, "hole_density_of_states_mass_mₑ": 2.4, "effective_density_of_valence_states_at_300_K_per_cm3": 9.3e+19, "valence_top_at": "Γ", "distance_to_the_next_valence_band_eV": 0.0}, "structure": {"cell": {"a": 3.828, "c": 13.959}, "sites": [["Pa", "3a", 0, 0, 0], ["Sb", "3b", 0, 0, 0.5], ["H", "6c", 0, 0, 0.3025]], "relaxed_in": "r²SCAN", "starting_structure": "a calculated one from the Alexandria database"}, "ground_state": {"method": "r²SCAN", "program": "dft", "energy_above_hull_meV_per_atom": 0, "magnetic_order": "none"}, "notes_on_the_results": {"notes": ["Two bands meet at the valence top, to within 5 meV.", "HSE06 puts the conduction bottom at Γ, so the electrons' masses may differ from these.", "The remaining notes are on the crystal's structure and ground state.", "In r²SCAN, a gap as narrow as this crystal's is often half the real one, or less."]}, "run_times": {"this_property": ["r²SCAN single point with band energies, 6 runs (4 atoms, 448 k-points): from 6 s (bands at 1 k-point) to 17 s (bands at 254 k-points) on 4 vCPUs (Intel Xeon), summing to 68 s.", "BoltzTraP2, band interpolation and Boltzmann transport (4 atoms, 6 bands, 653 irreducible k-points): 14 s on 4 vCPUs (AMD EPYC).", "Together these used 5.5 vCPU-minutes."]}}